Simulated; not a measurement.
{"formula": "MnIr3", "space_group": "I4/mmm", "property": "altermagnetism and spin splitting", "method": {"name": "r²SCAN", "program": "dft", "known_error": "Its classing of a given order agreed with a second analysis for all 137 antiferromagnets in our tests, so it is as sure as the calculated order and structure."}, "notes": ["The values leave out spin–orbit coupling.", "The remaining notes are on the crystal's structure and ground state.", "r²SCAN can give a metal moments that are too large, or that the real one lacks, and can choose the wrong order."], "structure": {"cell": {"a": 3.809, "c": 15.359}, "sites": [["Mn", "4e", 0, 0, 0.1237], ["Ir", "4c", 0, 0.5, 0], ["Ir", "4d", 0, 0.5, 0.25], ["Ir", "4e", 0, 0, 0.3744]], "relaxed_in": "r²SCAN", "starting_structure": "a calculated one from the Alexandria database"}, "values": {"is_altermagnet": false, "largest_spin_moment_within_a_sphere_μB": 3.45}, "ground_state": {"method": "r²SCAN", "program": "dft", "energy_above_hull_meV_per_atom": 12, "magnetic_order": "antiferromagnetic"}, "notes_on_the_results": {"notes": ["In the calculated order, spins are opposed in 1/5 of the Mn–Mn pairs at 3.81 Å and in all at 4.72 Å. The real crystal's pattern can be another.", "It isn't an altermagnet, since an inversion takes one spin's atoms to the other's, which makes the two spins' bands the same at every k-point. None of the orders that were searched is one."]}}